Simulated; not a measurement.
{"step": "Al(dmap)I* → AlI* + dmap*", "abbreviations": {"dmap": "1-dimethylamino-2-propoxide, C5H12NO"}, "face": "NiAl(110)", "about": "Part of a network of reactions for the thermal atomic layer deposition of NiAl on itself. The slab was cut from the crystal at rev-vdW-DF2's lattice (a = 2.881 Å), and is 6.2 Å thick, with its lowest 50% of atoms held and Al and Ni outermost. In rev-vdW-DF2 it had the lowest surface energy of 8 endings of 5 low-index faces that aren't polar, each in its smallest cell, at chemical potentials midway between those of the film's equilibria with its two neighbouring solids. In rev-vdW-DF2's tests of this slab with Cl, CO and an adatom, a finer k-mesh than the energies' moved an energy of adsorption by up to 0.02 eV (1.2%), a wider cell (where the site was the same) by 0.01 eV (1.1%), and more held layers by 0.04 eV (2.9%), where the percentages are of those energies' mean size.", "method": "Plane-wave PAW DFT in our DFT code. rev-vdW-DF2 made the structures and vibrations, from starts that learned potentials proposed, and r²SCAN+rVV10, optB88-vdW and RPBE are single points on those structures. optB88-vdW is close kin to rev-vdW-DF2, so their agreement shows little, and RPBE has no dispersion, so it binds large fragments too weakly. A star marks what is adsorbed. Each fragment is alone in its cell on a clean face, where a film that grows is crowded and rough. Energies are electronic, with no zero-point energy unless they say so. The slab is Al32Ni32, with its lowest 32 atoms held, in a cell of 0.94 nm² by 25 Å, with a dipole correction. Its k-mesh is 2×2 shifted for structures and 3×3 for energies, which are extrapolated from a Gaussian smearing of 0.2 eV. Each energy had a search for lower electronic states. rev-vdW-DF2's also tested for a magnet, and the other methods have spin only where it found one. Wavenumbers are with the slab held still, so by the reduced mass the stretch of a bond to one of its atoms is too low, by up to about half where that atom is much the lighter. Reactants and products are each at their lowest found, and apart, from runs that aren't among those timed here. Atoms count as bonded within 1.22 times the sum of their covalent radii plus 0.1 Å, and hollows of different stacking aren't told apart.", "search": "The learned potential PET-MAD began 32 scans, and refined the lowest. Another learned potential climbed from 32 copies of the lowest tops. DFT tried 2 of the lowest paths, and a lower one may exist. Moves between sites and conformers are taken to be faster than the step. One calculator jumped between all these structures, which is the likely cause of any warning on its trajectory's energy.", "known_errors": ["Against 15 barriers of small molecules on Ru, Rh, Ir and NiAl, derived from measurements (three are those of functionals that match molecular beams, one of them RPBE), the mean absolute error was 0.41 eV (46% of the mean size) in rev-vdW-DF2, 0.50 (55%) in r²SCAN+rVV10, 0.35 (39%) in optB88-vdW and 0.16 (18%) in RPBE. On average rev-vdW-DF2 put the 7 from the gas 0.56 eV (77%) too low, the 5 splittings on the surface 0.29 eV (31%) too low and the 3 recombinations 0.28 eV (22%) too high. In rev-vdW-DF2, 29 differences between them of over 0.2 eV (0.87 on average) were 58% off, and 86% had the right sign. So rev-vdW-DF2 missed our pass mark (0.2 eV and 25%, with differences under 50% off and 85% right in sign). RPBE met it. Trends between faces are barely tested. No measured case had a halogen, a precursor or a large ligand, or was on Mo or a silicide.", "In all 26 whole reactions that were checked against tabulated enthalpies (of metal halides, carbonyls and RuO₄), all four methods put the way from the gaseous precursor to the film too far uphill, by a mean 1.6 to 1.9 eV a molecule (47% to 57% of the mean size). Their spread doesn't show this error, and how it's shared among the steps is unknown.", "A random 162 steps were searched again on PET-MAD alone, about three times as hard and from another seed. In rev-vdW-DF2 its top was over 0.1 eV lower (about 14% of a typical barrier) in 24, and that much higher in 11. Only 10 of the lower ones were converged saddles that lead to the products, and those were at most 0.5 eV lower.", "As a test of the program alone, VASP made r²SCAN+rVV10 single points on the same structures for 1099 steps of smaller fragments without spin. Its barriers differed from our DFT code's by a mean 0.004 eV (0.6% of their mean size), and by at most 0.03."], "outcome": "The top is a saddle that was converged on DFT's forces, with a negative curvature along its mode. DFT relaxations from its two sides gave the structures before and after it. Those could stop at 0.05 eV/Å, so either may be a shelf and no true minimum.", "top_above_the_reactants_eV": {"rev-vdW-DF2": 1.66, "r²SCAN+rVV10": 1.77, "optB88-vdW": 1.67, "RPBE": 1.72, "range": "0.11 eV, 6% of their mean size (0.11 eV without RPBE)"}, "reaction_energy_eV": {"rev-vdW-DF2": 1.01, "r²SCAN+rVV10": 1.03, "optB88-vdW": 1.03, "RPBE": 1.05, "range": "0.04 eV, 4% of their mean size (0.02 eV without RPBE)", "signs": "agree"}, "rates": {"about": "By transition-state theory, at kT/h over the highest in free energy of the top and the two sides, with no tunnelling, diffusion or count of equivalent paths. Where two fragments meet, a constant is per site, and is to be multiplied by both coverages. The adsorbate's atoms vibrate harmonically on a rigid slab, with imaginary modes and those under 50 cm⁻¹ raised to that, which understates the entropy of what is loosely bound.", "°C": [200, 300, 400], "forward": {"rev-vdW-DF2_zero_point_change_to_the_top_eV": -0.07, "rev-vdW-DF2_prefactor_over_the_top_at_300_°C_per_s": "1.2e+13", "log10_rate_constant_per_s": {"rev-vdW-DF2": [-3.9, -0.9, 1.2], "r²SCAN+rVV10": [-5.0, -1.8, 0.5], "optB88-vdW": [-3.9, -0.9, 1.2], "RPBE": [-4.5, -1.4, 0.8], "range": [1.1, 0.9, 0.7], "range_without_RPBE": [1.1, 0.9, 0.7]}}, "backward": {"rev-vdW-DF2_zero_point_change_to_the_top_eV": -0.04, "rev-vdW-DF2_prefactor_over_the_top_at_300_°C_per_s": "6.3e+12", "log10_rate_constant_per_s": {"rev-vdW-DF2": [6.2, 7.4, 8.2], "r²SCAN+rVV10": [5.4, 6.7, 7.6], "optB88-vdW": [6.5, 7.6, 8.4], "RPBE": [6.1, 7.3, 8.1], "range": [1.1, 0.9, 0.8], "range_without_RPBE": [1.1, 0.9, 0.8]}}}, "in_rev-vdW-DF2": {"apart": {"Al(dmap)I*": "Al to 2 Al and 1 Ni; O to 1 Al", "AlI*": "Al to 2 Al and 2 Ni", "dmap*": "O to 2 Al and 1 Ni; N to 1 Al"}, "along_the_path": {"before": {"eV_against_the_top_on_the_structures_mesh": -1.67, "parting_Al1–N12_Å": 2.13, "bonded": "Al to 2 Al and 1 Ni; O to 1 Al"}, "top": {"eV_against_the_top_on_the_structures_mesh": 0.0, "parting_Al1–N12_Å": 3.33, "bonded": "Al to 2 Al and 2 Ni; O to 2 Al"}, "after": {"eV_against_the_top_on_the_structures_mesh": -0.1, "parting_Al1–N12_Å": 3.76, "bonded": "Al to 2 Al and 2 Ni; O to 2 Al and 1 Ni"}}, "at_the_top": {"bonds_to_the_slab_Å": {"Al1–Ni(s)": [2.33, 2.37], "Al1–Al(s)": [2.69, 2.86], "O8–Al(s)": [1.96, 2.04]}, "own_bonds_Å": {"C2–C6": 1.52, "C6–O8": 1.47, "C6–C9": 1.53, "C9–N12": 1.46, "N12–C13": 1.46, "N12–C17": 1.47, "Al1–I21": 2.55}, "bader_charge_e": -0.31, "bader_charges_e": {"Al1": 1.3, "C2": 0.0, "C6": 0.42, "O8": -1.37, "C9": 0.33, "N12": -0.98, "C13": 0.3, "C17": 0.31, "I21": -0.7}, "work_function_eV": {"clean": 4.89, "with_it": 4.04}, "d_band_centre_of_the_bonded_atoms_when_clean_eV": -1.53, "largest_move_of_a_slab_atom_Å": 0.19, "wavenumbers_cm-1": "46i 21 32 58 65 81 88 124 144 153 168 178 194 237 254 263 290 340 393 396 413 466 491 535 773 828 899 909 1020 1025 1031 1072 1081 1119 1140 1179 1246 1261 1296 1311 1353 1363 1389 1413 1421 1425 1427 1433 1441 1445 1457 2801 2825 2844 2913 2925 2954 2965 2978 2983 3006 3011 3038", "structure_Å": "Al1 0.00 0.00 1.75; C2 0.97 -4.52 3.17; H3 1.29 -4.90 4.15; H4 -0.07 -4.16 3.26; H5 0.99 -5.36 2.46; C6 1.89 -3.40 2.72; H7 2.91 -3.79 2.60; O8 1.47 -2.91 1.39; C9 1.90 -2.27 3.75; H10 2.27 -2.71 4.70; H11 0.86 -1.94 3.94; N12 2.69 -1.10 3.37; C13 4.10 -1.43 3.20; H14 4.67 -0.52 2.95; H15 4.53 -1.87 4.14; H16 4.25 -2.14 2.38; C17 2.58 -0.05 4.39; H18 1.53 0.21 4.57; H19 3.11 0.85 4.04; H20 3.04 -0.37 5.35; I21 -1.28 0.38 3.93; Al(s) 1.95 -1.36 0.16; Al(s) -1.57 1.12 -0.13; Ni(s) -0.65 -1.23 -0.17; Ni(s) 1.02 0.99 -0.09; Al(s) 0.18 -3.62 0.10"}}, "run_times": ["a search for a fragment's poses with the learned potential PET-MAD (85 atoms): 842 s on 16 vCPUs (Intel Xeon).", "a search for a step's saddles with the learned potential PET-MAD (85 atoms): 1,942 s on 16 vCPUs (AMD EPYC).", "rev-vdW-DF2 search for a saddle and its ends in our DFT code, with the learned potential PET-MAD choosing the steps (85 atoms): 1,984 s on 16 vCPUs (AMD EPYC).", "rev-vdW-DF2 relaxation of a slab in our DFT code (64 atoms): 23 s on 16 vCPUs (AMD EPYC).", "rev-vdW-DF2 single point on a slab in our DFT code, with a search for lower electronic states, 3 runs (64 to 85 atoms): 12 to 271 s each on 16 vCPUs (AMD EPYC).", "r²SCAN+rVV10 single point on a slab in our DFT code, with a search for lower electronic states, 2 runs (64 to 85 atoms): 68 to 145 s each on 16 vCPUs (AMD EPYC).", "optB88-vdW single point on a slab in our DFT code, with a search for lower electronic states, 2 runs (64 to 85 atoms): 25 to 69 s each on 16 vCPUs (AMD EPYC).", "RPBE single point on a slab in our DFT code, with a search for lower electronic states, 2 runs (64 to 85 atoms): 17 to 25 s each on 16 vCPUs (AMD EPYC).", "searches for saddles and their ends with a learned potential, and not DFT (85 atoms): 31 s on one shared H100.", "rev-vdW-DF2 force constants of an adsorbate by finite differences in our DFT code, 4 runs (85 atoms): 276 to 511 s each on 16 vCPUs (AMD EPYC)."]}